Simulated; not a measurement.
{"formula": "CuPd2O5", "space_group": "C2/c", "property": "refractive index and optical absorption", "method": {"name": "r²SCAN by independent particles, moved to HSE06's gap, without excitons, local fields, phonons or spin–orbit coupling", "program": "dft", "known_error": "We have no test on magnets, and in our tests on 54 other crystals with direct gaps over 1.2 eV, it missed the refractive index measured below the gap by 3% on average."}, "notes": ["The onsets share the error of HSE06's gap. In our tests on nine magnetic oxides of copper, HSE06's gap was always wider than the measured one, by 1.4 eV on average.", "The remaining notes are on the crystal's structure and ground state.", "r²SCAN binds monovalent Cu in oxides too weakly against divalent Cu and the metal, by about 0.1 eV for each Cu atom in our test against measurement. So it makes Cu₂O unstable against CuO and Cu, though the real one is stable.", "r²SCAN can choose the wrong magnetic order, or give one to a crystal that really has none."], "caution": "Some of these results are doubtful; see the notes after them.", "values": {"refractive_index_at_long_wavelengths": 3.4, "electronic_permittivity": 11.6, "refractive_index_at_589_nm": 4.35, "refractive_index_at_589_nm_by_polarisation": {"at 35° from c": 4.01, "along b": 4.38, "at 11° from a": 4.63}, "birefringence_at_long_wavelengths": 0.312, "birefringence_at_589_nm": 0.629, "abbe_number": null, "onset_of_direct_absorption_at_1_per_μm_eV": 1.73, "onset_above_band_gap_eV": 0.12, "onset_of_direct_absorption_at_10_per_μm_eV": 2.01, "direct_absorption_at_589_nm_per_μm": 13, "efficiency_of_an_ideal_solar_cell_0.5_μm_thick_by_direct_absorption_percent": 27.3}, "structure": {"cell": {"a": 10.551, "b": 5.057, "c": 6.988, "beta": 113.59}, "sites": [["Cu", "4a", 0, 0, 0], ["Pd", "8f", 0.1862, 0.4965, 0.3806], ["O", "4e", 0, 0.3075, 0.25], ["O", "8f", 0.1299, 0.1549, 0.9369], ["O", "8f", 0.1874, 0.3092, 0.6299]], "relaxed_in": "r²SCAN", "starting_structure": "a calculated one from the Open Quantum Materials Database"}, "ground_state": {"method": "r²SCAN", "program": "dft", "energy_above_hull_meV_per_atom": 81, "magnetic_order": "antiferromagnetic", "kind_of_order_is_decided_in_this_method": false}, "notes_on_the_results": {"notes": ["Every transition is moved up by 1.23 eV, which makes the least direct gap 1.63 eV, as in HSE06. That is also its band gap, to within 0.02 eV.", "The transition across r²SCAN's least direct gap is weak: its Kane energy 2|p|²/m is 0.04 eV, as a mean over polarisations. The first transition at that point whose mean Kane energy is 1 eV or more lies 2.12 eV higher.", "Some polarisation reaches 1 per μm at 1.63 eV, and at 1.80 eV all of them do, a spread of 0.17 eV. The first polarisation lies at 28° from c and the last at 43° from c, 71° apart.", "Up to 9 eV, the mean ε₂, smoothed by 0.1 eV, has a peak of 18 at 3.7 eV.", "Light of 589 nm lies above the direct gap, so the index there is the real part of a complex one, which we haven't tested and which can change fast with the wavelength. The mean index doesn't rise from 656 nm to 486, where it is 4.23 and 4.16, so it has no Abbe number.", "Sunlight (AM1.5G) offers 25.1 mA/cm² above the band gap of 1.61 eV, of which a film 500 nm thick on a mirror, with no reflection at its front, absorbs 22.7. With only the radiative loss of a perfect absorber with that gap, a film's efficiency would be 27.3%. That is as uncertain as the absorption near the edge.", "The shift exceeds the gap that it corrects, so the strength of the absorption near the edge is uncertain. Where that absorption is strong, the index is uncertain too, even at long wavelengths. In a magnet one shift for all transitions is crude, and those within an ion's own shell, which colour many such crystals, are missing.", "The remaining notes are on the crystal's structure and ground state.", "The magnetic order is undecided, since the lowest states are too close to rank with confidence.", "The gap depends on the order: in r²SCAN and on the same k-points, another state, with a net moment of 1.0 μB per formula unit, has a gap that is 0.10 eV narrower.", "Without a U, the gap in r²SCAN of a compound with moments on an open d shell can be several times too narrow."]}, "run_times": {"this_property": ["HSE06 single point with band energies (32 atoms, 24 k-points, bands at 5 k-points, spin-polarised): 73 s on 16 vCPUs (AMD EPYC).", "r²SCAN single point with independent-particle optics (32 atoms, 120 k-points, 60-point k-mesh for the optics, 291 bands, k·p interpolation between the k-points, spin-polarised): 1.8 min on 16 vCPUs (AMD EPYC).", "r²SCAN single point with independent-particle optics (32 atoms, 120 k-points, 1 k-point for the optics, 76 empty bands, spin-polarised): 1.8 min on 16 vCPUs (AMD EPYC).", "Together these used 77 vCPU-minutes."]}}